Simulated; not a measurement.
{"property": "binding energies and charge levels of a defect pair", "host": "polar orthorhombic HfO₂", "formula": "HfO2", "space_group": "Pca2_1", "defect": "Si on a site of Hf next to Ti on a site of Hf", "symbol": "Si_Hf–Ti_Hf", "method": "The defects' values and the gaps are calculated by DFT, and not measured. The main ones are the hybrid HSE06's, with PBE0's and r²SCAN's beside them where those were obtained. The program is the DFT code, a plane-wave PAW code, at 420 eV, with one mean-value k-point in each supercell. In every functional the cell is held at r²SCAN's lattice, and the host's sites and the distances between them are r²SCAN's. At each charge r²SCAN relaxed many starts in the small cell (sites, bonds made or broken, spins and random moves), and the best of those in the main cell. HSE06 then relaxed the best few at the charges that might be stable, with further starts where a carrier might settle on one atom. PBE0, whose gap is wider, relaxed HSE06's lowest states again. Charged cells have Kumagai and Oba's correction (Phys. Rev. B 89, 195205), by our own code, with the static permittivity. Band edges are the perfect crystal's in the same functional, a hybrid's from a coarse mesh plus r²SCAN's change to a fine one, and they aren't shifted to the measured gap. As a check of the size, r²SCAN's lowest structures were relaxed again in the large cell. There is no spin–orbit coupling, dispersion term or vibrational energy. Each run's spin is collinear and fixed. Open shells with no net spin were tried only on dangling bonds in a covalent crystal, or where some moments had turned over by themselves. Holes on separate anions were mostly tried only with parallel spins, so their net spin is undecided.", "known_error": "Against 60 measured levels of pairs, most of them in Si and none a deep one in an oxide, this method's HSE06 missed by 0.09 eV on average and by at most 0.42, so close levels or spins may be in the wrong order, and 14 of the 60 came out metastable or at or beyond a band's edge. Against 18 measured binding energies HSE06 missed by 0.21 eV on average and by at most 0.74, nearly always binding too strongly. Other functionals' values weren't checked against measurements. Levels in wide-gap oxides and nitrides are probably less sure, since they move with the share of exact exchange. The large cell moved about 95% of r²SCAN's levels and bindings by 0.09 eV or less, though it tends to move a layered host's further. Searching 61 defects again, with three times the random moves, found a lower state in HSE06 for 5 of them, by 0.2 to 0.5 eV, and at 7 of 183 stable charges.", "definitions": "The two parts are nearest neighbours of their kinds of site, and an interstitial lies beside its partner or on an atom beside it. A binding energy is the separate parts' energy less the pair's, so it's positive where they attract. At a fixed charge the parts share it in the cheapest way that their counted states allow, which may leave a hole (h⁺) or an electron (e⁻) to the crystal. At a given Fermi level each has its own stable charge, and electrons come and go at that level. A neutral defect is the lowest of its neutral state and its charged ones with their carriers given to the crystal, at the band's edge or self-trapped. Each charge has the lowest sites, shape and spin that were found for it, so a level may join states on unlike sites. Levels are thermodynamic. Stable charges, structures and unlabelled values are HSE06's. A level at or just beyond an edge is of a localised state, and may lie inside the real gap, above all where HSE06's is too narrow. Another functional's values are for the same charges, from its own valence band, and may lie outside its own gap. They're left out where no such state was obtained in it, or its lowest isn't counted. A state isn't counted if a carrier has over 30% of its weight spread on the far half of the atoms, so shallow, hydrogen-like levels are missing, and such a donor or acceptor shows as charged across the gap. Nor is one in which the host breaks down at an extreme charge, by joining its anions with more holes than the parts bring or by further atoms leaving their sites, though most that have a milder charge's shape do count, as do most pairs with v_O at +2. Such states weren't searched in full. A state's energy is its cell's less the perfect cell's, with its electrons exchanged at the valence band's top and no reservoir for its atoms. Its nearest atoms are in Å from its middle. An atom's moment is the spin in its share of the cell, which can be a neighbour's dangling bond's. A small v is a vacancy.", "notes_with_values_in_HSE06_unless_they_name_another_method": ["At charges of +5 and above the search is much less sure in this polar host. In HSE06, like defects in polar HfO₂ and Hf₀.₅Zr₀.₅O₂ differed there by up to 2 eV.", "Some of these results are doubtful; see the notes after them."], "band_gap_eV": {"HSE06": 6.08, "PBE0": 6.85, "r2SCAN": 4.94}, "binding_energies": {"at_fixed_charge": [{"reaction": "Si_Hf(+1) + Ti_Hf(+1) → Si_Hf–Ti_Hf(+2)", "doubt": "Undecided, since in HSE06 it would move by +1.1 eV with the rearranged states that aren't counted.", "binding_eV": {"HSE06": 0.47, "PBE0": 0.48, "r2SCAN": 0.45, "r2SCAN_in_the_large_cell": 0.46}}, {"reaction": "Si_Hf(+1) + Ti_Hf(0) → Si_Hf–Ti_Hf(+1)", "binding_eV": {"HSE06": 0.36, "PBE0": 0.36, "r2SCAN": 0.34, "r2SCAN_in_the_large_cell": 0.34}}, {"reaction": "Si_Hf(0) + Ti_Hf(0) → Si_Hf–Ti_Hf(0)", "binding_eV": {"HSE06": 0.47, "PBE0": 0.48, "r2SCAN": 0.43, "r2SCAN_in_the_large_cell": 0.43}}, {"reaction": "Si_Hf(0) + Ti_Hf(-1) → Si_Hf–Ti_Hf(-1)", "binding_eV": {"HSE06": 0.3, "PBE0": 0.3, "r2SCAN": 0.3, "r2SCAN_in_the_large_cell": 0.31}}, {"reaction": "Si_Hf(-1) + Ti_Hf(-1) → Si_Hf–Ti_Hf(-2)", "binding_eV": {"HSE06": 0.12, "PBE0": 0.12, "r2SCAN": 0.11, "r2SCAN_in_the_large_cell": 0.11}}, {"reaction": "Si_Hf(-2) + Ti_Hf(-1) → Si_Hf–Ti_Hf(-3)", "binding_eV": {"HSE06": -0.03, "PBE0": -0.03, "r2SCAN": 0.1, "r2SCAN_in_the_large_cell": 0.09}}, {"reaction": "Si_Hf(-2) + Ti_Hf(-2) → Si_Hf–Ti_Hf(-4)", "binding_eV": {"HSE06": -0.34, "PBE0": -0.34, "r2SCAN": -0.32, "r2SCAN_in_the_large_cell": -0.35}}], "by_fermi_level_in_HSE06": [{"fermi_level": "the host's own trapped hole's", "reaction": "Si_Hf(+1) + Ti_Hf(+2) + e⁻ → Si_Hf–Ti_Hf(+2)", "doubt": "Undecided, since in HSE06 it would move by +0.3 eV with the rearranged states that aren't counted.", "binding_eV": {"HSE06": 0.35}}, {"fermi_level": "mid-gap", "reaction": "Si_Hf(0) + Ti_Hf(0) → Si_Hf–Ti_Hf(0)", "binding_eV": {"HSE06": 0.47}}, {"fermi_level": "the conduction band's bottom", "reaction": "Si_Hf(-2) + Ti_Hf(-2) → Si_Hf–Ti_Hf(-4)", "binding_eV": {"HSE06": -0.34}}], "between_neutral_defects_in_HSE06": {"binding_eV": {"HSE06": 0.47}, "with_their_carriers_in_the_crystal": []}}, "stable_charges_in_HSE06": [2, 1, 0, -1, -2, -3, -4], "charge_transition_levels": [{"transition": "(+2/+1)", "above_valence_band_eV": {"HSE06": 0.61, "PBE0": 0.99, "r2SCAN": 0.0, "r2SCAN_in_the_large_cell": 0.02}, "below_conduction_band_in_HSE06_eV": 5.48}, {"transition": "(+1/0)", "above_valence_band_eV": {"HSE06": 0.86, "PBE0": 1.24, "r2SCAN": 0.19, "r2SCAN_in_the_large_cell": 0.2}, "below_conduction_band_in_HSE06_eV": 5.22}, {"transition": "(0/-1)", "above_valence_band_eV": {"HSE06": 3.9, "PBE0": 4.28, "r2SCAN": 3.43, "r2SCAN_in_the_large_cell": 3.41}, "below_conduction_band_in_HSE06_eV": 2.19}, {"transition": "(-1/-2)", "above_valence_band_eV": {"HSE06": 5.14, "PBE0": 5.53, "r2SCAN": 4.3, "r2SCAN_in_the_large_cell": 4.32}, "below_conduction_band_in_HSE06_eV": 0.95}, {"transition": "(-2/-3)", "above_valence_band_eV": {"HSE06": 5.22, "PBE0": 5.61, "r2SCAN": 4.38, "r2SCAN_in_the_large_cell": 4.4}, "below_conduction_band_in_HSE06_eV": 0.87}, {"transition": "(-3/-4)", "above_valence_band_eV": {"HSE06": 5.52, "PBE0": 5.92, "r2SCAN": 4.79, "r2SCAN_in_the_large_cell": 4.82}, "below_conduction_band_in_HSE06_eV": 0.56}], "parts_alone": {"Si_Hf": {"stable_charges_in_HSE06": [1, 0, -1, -2], "charge_transition_levels": [{"transition": "(+1/0)", "above_valence_band_eV": {"HSE06": 0.97, "PBE0": 1.36, "r2SCAN": 0.28, "r2SCAN_in_the_large_cell": 0.29}, "below_conduction_band_in_HSE06_eV": 5.11}, {"transition": "(0/-1)", "above_valence_band_eV": {"HSE06": 4.96, "PBE0": 5.35, "r2SCAN": 4.11, "r2SCAN_in_the_large_cell": 4.12}, "below_conduction_band_in_HSE06_eV": 1.12}, {"transition": "(-1/-2)", "above_valence_band_eV": {"HSE06": 5.06, "PBE0": 5.46, "r2SCAN": 4.37, "r2SCAN_in_the_large_cell": 4.38}, "below_conduction_band_in_HSE06_eV": 1.02}]}, "Ti_Hf": {"stable_charges_in_HSE06": [2, 1, 0, -1, -2], "charge_transition_levels": [{"transition": "(+2/+1)", "above_valence_band_eV": {"HSE06": 0.42, "PBE0": 0.81}, "below_conduction_band_in_HSE06_eV": 5.66}, {"transition": "(+1/0)", "above_valence_band_eV": {"HSE06": 0.5, "PBE0": 0.88, "r2SCAN": -0.1, "r2SCAN_in_the_large_cell": -0.1}, "below_conduction_band_in_HSE06_eV": 5.59}, {"transition": "(0/-1)", "above_valence_band_eV": {"HSE06": 3.72, "PBE0": 4.11, "r2SCAN": 3.3, "r2SCAN_in_the_large_cell": 3.29}, "below_conduction_band_in_HSE06_eV": 2.36}, {"transition": "(-1/-2)", "above_valence_band_eV": {"HSE06": 5.21, "PBE0": 5.61, "r2SCAN": 4.36, "r2SCAN_in_the_large_cell": 4.37}, "below_conduction_band_in_HSE06_eV": 0.87}]}}, "states": [{"method": "HSE06", "charge": 2, "stable_for_fermi_levels_eV": [0.0, 0.61], "net_spin_μB": 2, "structure": "One Si lies 0.39 Å from a 7-fold site of Hf, with 6 O at 1.76 to 1.86 Å. One Ti lies on a 7-fold site of Hf, with 6 O at 1.83 to 2.22 Å. Those two atoms are 3.59 Å apart. Its largest moments, in μB, are 0.78 on O, 0.51 on O, 0.42 on O and 0.18 on O.", "energy_eV": {"HSE06": 28312.496}, "of_which_Kumagai_Oba_correction_eV": -0.496, "nearest_atoms": ["Si -1.28 1.26 0.11", "Ti 1.28 -1.26 -0.11", "O -1.00 2.19 1.57", "O -1.19 0.33 -1.39", "O -2.66 0.36 0.85", "O -0.18 0.00 0.84", "O 0.25 -2.54 -0.92", "O -2.24 2.59 -0.72", "O 0.07 2.22 -0.74", "O 1.65 -2.07 1.58", "O 2.86 -2.07 -0.85", "O 1.82 0.08 -1.42", "O 2.40 0.24 1.08", "O -3.29 0.12 -1.62"], "next_state_found": {"method": "HSE06", "higher_by_eV": {"HSE06": 0.14}, "net_spin_μB": 2, "structure": "One Si lies 0.38 Å from a 7-fold site of Hf, with 6 O at 1.79 to 1.87 Å. One Ti lies on a 7-fold site of Hf, with 7 O at 1.82 to 2.66 Å. Those two atoms are 3.80 Å apart. Its largest moments, in μB, are 0.73 on O, 0.52 on O, 0.41 on O and 0.23 on O."}}, {"method": "HSE06", "charge": 1, "stable_for_fermi_levels_eV": [0.61, 0.86], "net_spin_μB": 1, "structure": "One Si lies 0.38 Å from a 7-fold site of Hf, with 6 O at 1.76 to 1.86 Å. One Ti lies on a 7-fold site of Hf, with 6 O at 1.83 to 2.23 Å. Those two atoms are 3.47 Å apart. Its largest moments, in μB, are 0.74 on O and 0.22 on O.", "energy_eV": {"HSE06": 28313.106}, "of_which_Kumagai_Oba_correction_eV": -0.317, "nearest_atoms": ["Si -1.24 1.21 0.07", "Ti 1.24 -1.21 -0.07", "O -0.90 0.28 -1.39", "O -2.62 0.33 0.81", "O -1.02 2.18 1.58", "O -2.18 2.54 -0.76", "O -0.17 0.01 0.92", "O 0.25 -2.53 -0.86", "O 0.07 2.29 -0.70", "O 1.62 -2.05 1.60", "O 2.84 -2.04 -0.82", "O 1.94 0.17 -1.34", "O 2.39 0.27 1.15"], "next_state_found": {"method": "HSE06", "higher_by_eV": {"HSE06": 0.06}, "net_spin_μB": 1, "structure": "One Si lies 0.41 Å from a 7-fold site of Hf, with 6 O at 1.78 to 1.88 Å. One Ti lies on a 7-fold site of Hf, with 7 O at 1.85 to 2.71 Å. Those two atoms are 3.72 Å apart. Its largest moments, in μB, are 0.71 on O and 0.25 on O."}}, {"method": "HSE06", "charge": 0, "stable_for_fermi_levels_eV": [0.86, 3.9], "net_spin_μB": 0, "structure": "One Si lies on a 7-fold site of Hf, with 5 O at 1.71 to 1.86 Å. One Ti lies on a 7-fold site of Hf, with 6 O at 1.85 to 2.21 Å. Those two atoms are 3.79 Å apart.", "energy_eV": {"HSE06": 28313.97}, "of_which_Kumagai_Oba_correction_eV": 0, "nearest_atoms": ["Si -1.32 1.36 -0.04", "Ti 1.32 -1.36 0.04", "O -2.27 2.60 -0.74", "O -0.89 0.25 -1.32", "O -0.91 2.04 1.54", "O 0.35 -2.68 -0.80", "O -2.53 0.26 0.83", "O 0.22 2.16 -0.68", "O 1.79 -2.26 1.68", "O 0.01 -0.35 1.07", "O 2.00 -0.02 -1.28", "O 2.96 -2.22 -0.76", "O 2.52 0.10 1.20"], "next_state_found": {"method": "HSE06", "higher_by_eV": {"HSE06": 0.11}, "net_spin_μB": 0, "structure": "One Ti lies on a 7-fold site of Hf, with 6 O at 1.86 to 2.19 Å. One Si lies on a 7-fold site of Hf, with 5 O at 1.74 to 1.85 Å. Those two atoms are 4.15 Å apart."}}, {"method": "HSE06", "charge": -1, "stable_for_fermi_levels_eV": [3.9, 5.14], "net_spin_μB": 1, "structure": "One Si lies on a 7-fold site of Hf, with 6 O at 1.77 to 1.97 Å. One Ti lies on a 7-fold site of Hf, with 6 O at 1.95 to 2.19 Å. Those two atoms are 3.64 Å apart. Its largest moments, in μB, are 0.90 on Ti.", "energy_eV": {"HSE06": 28317.869}, "of_which_Kumagai_Oba_correction_eV": 0.439, "nearest_atoms": ["Si -1.28 1.29 0.02", "Ti 1.28 -1.29 -0.02", "O -0.94 0.28 -1.39", "O -0.98 2.14 1.58", "O -2.27 2.60 -0.72", "O 0.22 2.15 -0.66", "O -2.67 0.31 0.85", "O 0.27 -2.74 -0.85", "O -0.22 -0.07 0.97", "O 1.69 -2.18 1.79", "O 2.94 -2.21 -0.84", "O 2.10 0.13 -1.35", "O 2.42 0.14 1.17"], "next_state_found": {"method": "HSE06", "higher_by_eV": {"HSE06": 0.05}, "net_spin_μB": 1, "structure": "One Si lies on a 7-fold site of Hf, with 6 O at 1.74 to 2.22 Å. One Ti lies on a 7-fold site of Hf, with 6 O at 2.01 to 2.18 Å. Those two atoms are 4.15 Å apart. Its largest moments, in μB, are 0.89 on Ti."}}, {"method": "HSE06", "charge": -2, "stable_for_fermi_levels_eV": [5.14, 5.22], "net_spin_μB": 0, "structure": "One Ti lies on a 7-fold site of Hf, with 7 O at 2.02 to 2.43 Å. One Si lies 0.67 Å from a 7-fold site of Hf, with 3 O at 1.67 to 1.69 Å. Those two atoms are 3.23 Å apart. Its largest moments, in μB, are 0.89 on Ti and -0.59 on Si. With opposed moments it may be a broken-symmetry stand-in, in which case the true spin state and the gaps to other spins may differ.", "energy_eV": {"HSE06": 28323.007}, "of_which_Kumagai_Oba_correction_eV": 0.987, "nearest_atoms": ["Ti 1.23 1.04 0.01", "Si -1.23 -1.04 -0.01", "O -2.26 0.09 -0.68", "O 0.22 -0.65 -0.75", "O -0.96 -0.61 1.60", "O 1.66 0.03 1.71", "O 2.88 0.01 -0.81", "O 2.18 2.38 -1.33", "O -0.26 2.01 1.18", "O 2.37 2.41 1.21", "O -0.47 2.06 -1.39", "O -0.19 -3.07 1.24", "O -3.00 -2.67 1.22", "O -0.25 -3.22 -1.48"], "next_state_found": {"method": "HSE06", "higher_by_eV": {"HSE06": 0.0}, "net_spin_μB": 2, "structure": "One Ti lies on a 7-fold site of Hf, with 7 O at 2.01 to 2.44 Å. One Si lies 0.67 Å from a 7-fold site of Hf, with 3 O at 1.67 to 1.69 Å. Those two atoms are 3.23 Å apart. Its largest moments, in μB, are 0.91 on Ti and 0.60 on Si."}}, {"method": "HSE06", "charge": -3, "stable_for_fermi_levels_eV": [5.22, 5.52], "net_spin_μB": 1, "structure": "One Ti lies on a 7-fold site of Hf, with 7 O at 2.18 to 2.39 Å. One Si lies 0.65 Å from a 7-fold site of Hf, with 3 O at 1.66 to 1.69 Å. Those two atoms are 3.24 Å apart. Its largest moments, in μB, are 1.65 on Ti and -0.59 on Si. With opposed moments it may be a broken-symmetry stand-in, in which case the true spin state and the gaps to other spins may differ.", "energy_eV": {"HSE06": 28328.223}, "of_which_Kumagai_Oba_correction_eV": 1.69, "nearest_atoms": ["Ti 1.22 1.06 -0.01", "Si -1.22 -1.06 0.01", "O 0.21 -0.73 -0.77", "O -2.23 0.10 -0.66", "O -0.93 -0.62 1.62", "O -0.30 2.03 1.22", "O 1.72 0.00 1.83", "O 2.95 -0.01 -0.83", "O 2.41 2.46 1.25", "O 2.31 2.48 -1.37", "O -0.46 2.07 -1.39", "O -0.17 -3.09 1.25", "O -2.97 -2.68 1.24", "O -0.21 -3.26 -1.48"], "next_state_found": {"method": "HSE06", "higher_by_eV": {"HSE06": 0.0}, "net_spin_μB": 3, "structure": "One Ti lies on a 7-fold site of Hf, with 7 O at 2.18 to 2.40 Å. One Si lies 0.65 Å from a 7-fold site of Hf, with 3 O at 1.66 to 1.69 Å. Those two atoms are 3.24 Å apart. Its largest moments, in μB, are 1.66 on Ti and 0.60 on Si."}}, {"method": "HSE06", "charge": -4, "stable_for_fermi_levels_eV": [5.52, 6.08], "net_spin_μB": 2, "structure": "One Si lies 0.51 Å from a 7-fold site of Hf, with 3 O at 1.74 to 1.86 Å. One Ti lies on a 7-fold site of Hf, with 7 O at 2.15 to 2.42 Å. Those two atoms are 3.36 Å apart. Its largest moments, in μB, are 1.65 on Ti.", "energy_eV": {"HSE06": 28333.746}, "of_which_Kumagai_Oba_correction_eV": 2.577, "nearest_atoms": ["Si -1.26 -1.11 -0.06", "Ti 1.26 1.11 0.06", "O 0.27 -0.62 -0.74", "O -2.17 0.30 -0.59", "O -0.87 -0.56 1.67", "O 1.77 0.06 1.90", "O -0.26 2.10 1.27", "O 3.00 0.06 -0.76", "O 2.44 2.54 1.32", "O 2.36 2.54 -1.29", "O -0.42 2.17 -1.33", "O -0.11 -3.09 1.34", "O -2.99 -2.66 1.35", "O -0.06 -3.30 -1.46"], "next_state_found": {"method": "HSE06", "higher_by_eV": {"HSE06": 0.25}, "net_spin_μB": 2, "structure": "One Si lies 0.50 Å from a 7-fold site of Hf, with 3 O at 1.75 to 1.84 Å. One Ti lies on a 7-fold site of Hf, with 7 O at 2.16 to 2.42 Å. Those two atoms are 3.35 Å apart. Its largest moments, in μB, are 1.65 on Ti."}}, {"method": "HSE06", "charge": -5, "stable_for_fermi_levels_eV": null, "net_spin_μB": 1, "structure": "One Ti lies on a 7-fold site of Hf, with 7 O at 2.17 to 2.41 Å. One Si lies 0.65 Å from a 7-fold site of Hf, with 2 O at 1.69 to 1.71 Å and 1 Hf at 2.83 Å. Those two atoms are 3.57 Å apart. Its largest moments, in μB, are 1.66 on Ti, -0.36 on Si and -0.16 on Hf. With opposed moments it may be a broken-symmetry stand-in, in which case the true spin state and the gaps to other spins may differ.", "energy_eV": {"HSE06": 28339.949}, "of_which_Kumagai_Oba_correction_eV": 3.552}, {"method": "HSE06", "charge": -6, "stable_for_fermi_levels_eV": null, "net_spin_μB": 2, "structure": "One Ti lies on a 7-fold site of Hf, with 7 O at 2.17 to 2.41 Å. One Si lies 0.68 Å from a 7-fold site of Hf, with 2 O at 1.73 to 1.76 Å and 2 Hf at 2.75 to 2.79 Å. Those two atoms are 3.63 Å apart. Its largest moments, in μB, are 1.66 on Ti.", "energy_eV": {"HSE06": 28345.946}, "of_which_Kumagai_Oba_correction_eV": 4.644}, {"method": "HSE06", "charge": -7, "stable_for_fermi_levels_eV": null, "net_spin_μB": 1, "structure": "One Si lies 0.57 Å from a 7-fold site of Hf, with 3 O at 1.74 to 1.82 Å. One Ti lies 0.52 Å from a 7-fold site of Hf, with 6 O at 2.16 to 2.45 Å. Those two atoms are 3.46 Å apart. Of the host's other atoms, these have drawn together: Hf–O from 3.25 to 2.36 Å, O–Hf from 3.43 to 2.73 Å and O–Hf from 3.25 to 2.43 Å. Its largest moments, in μB, are 1.04 on Ti.", "energy_eV": {"HSE06": 28352.192}, "of_which_Kumagai_Oba_correction_eV": 5.621}, {"method": "HSE06", "charge": -8, "stable_for_fermi_levels_eV": null, "net_spin_μB": 2, "structure": "One Si lies 0.61 Å from a 7-fold site of Hf, with 3 O at 1.72 to 1.75 Å. One Ti lies on a 7-fold site of Hf, with 8 O at 2.11 to 2.72 Å. Those two atoms are 3.23 Å apart. Of the host's other atoms, these have drawn together: Hf–Hf from 3.75 to 3.05 Å, O–Hf from 3.43 to 2.68 Å and O–Hf from 3.25 to 2.31 Å. Of the host's other atoms, these have drawn apart: Hf–O from 2.24 to 2.97 Å. Its largest moments, in μB, are 1.66 on Ti.", "energy_eV": {"HSE06": 28358.102}, "of_which_Kumagai_Oba_correction_eV": 6.995}], "search": {"charges_tried": [-8, -7, -6, -5, -4, -3, -2, -1, 0, 1, 2, 3], "r2SCAN_relaxations_in_the_small_cell": 737, "r2SCAN_relaxations_in_the_main_cell": 125, "HSE06_relaxations": 65}, "host_crystal": {"lattice": "relaxed in r²SCAN", "primitive_cell_Å": ["0.0000 5.0304 0.0000", "0.0000 0.0000 5.0591", "5.2463 0.0000 0.0000"], "atoms_Å": ["Hf 0.1704 1.1720 0.0018", "Hf 5.0759 3.8585 2.5313", "Hf 2.4527 1.1720 2.5313", "Hf 2.7936 3.8585 0.0018", "O 0.6975 2.1630 1.8247", "O 4.5489 2.8675 4.3542", "O 1.9257 2.1630 4.3542", "O 3.3206 2.8675 1.8247", "O 1.2181 4.8348 3.7957", "O 4.0283 0.1956 1.2662", "O 1.4051 4.8348 1.2662", "O 3.8412 0.1956 3.7957"], "static_permittivity_in_r2SCAN_xx_yy_zz": [19.2, 23.7, 22.0], "supercells": {"small": {"atoms": 96, "nearest_image_Å": 10.5}, "main": {"atoms": 144, "nearest_image_Å": 12.4, "matrix": [[-2, 1, -1], [1, -2, -1], [-1, -2, 1]], "k_point": [0.188, 0.187, -0.25]}, "large": {"atoms": 312, "nearest_image_Å": 16}}}, "notes_on_the_results": {"notes_with_values_in_HSE06_unless_they_name_another_method": ["In HSE06 this host's cell holds several electrons about 0.5 eV under the conduction band even around isovalent Zr, so a level within 0.7 eV of that band may be partly the host's own.", "Si_Hf–Ti_Hf(-2) has another spin within 0.1 eV, so its spin is undecided.", "Si_Hf–Ti_Hf(-3) has another spin within 0.1 eV, so its spin is undecided.", "Si_Hf–Ti_Hf(-4) has a charge correction of 2.6 eV, so its energy is less sure.", "Si_Hf–Ti_Hf(-7) has a state in which atoms of the host have left their sites, which isn't counted, whether the host or a guest holds the further electrons. It would lie under the more positive charges for a Fermi level above 5.99 eV.", "Si_Hf–Ti_Hf(-6) has a state in which atoms of the host have left their sites, which isn't counted, whether the host or a guest holds the further electrons. It would lie under the more positive charges for a Fermi level above 6.05 eV.", "Si_Hf–Ti_Hf(-5) has a state in which atoms of the host have left their sites, which isn't counted, whether the host or a guest holds the further electrons. It would lie under the more positive charges for a Fermi level above 5.80 eV.", "Si_Hf–Ti_Hf(+2) has a state in which atoms of the host have joined or left their sites to take the further holes, which isn't counted. It would lie under the less positive charges for a Fermi level below 1.28 eV. The state that is given lies 1.08 eV above it.", "Si_Hf–Ti_Hf(+3) has a state in which atoms of the host have joined or left their sites to take the further holes, which isn't counted. It would lie under the less positive charges for a Fermi level below 0.98 eV.", "As the cell gives it, Si_Hf would also take the charge -4, -6 and -8 within 0.7 eV of the conduction band. That isn't counted, as those electrons may be the host's own, and so may those of any level as near to that band.", "Si_Hf(-8) has a state in which atoms of the host have left their sites, which isn't counted, whether the host or a guest holds the further electrons. It would lie under the more positive charges for a Fermi level above 5.80 eV.", "Si_Hf(-7) has a state in which atoms of the host have left their sites, which isn't counted, whether the host or a guest holds the further electrons. It would lie under the more positive charges for a Fermi level above 5.89 eV.", "Si_Hf(-5) has a state in which atoms of the host have left their sites, which isn't counted, whether the host or a guest holds the further electrons. It would lie under the more positive charges for a Fermi level above 5.77 eV.", "Si_Hf(-4) has a state in which atoms of the host have left their sites, which isn't counted, whether the host or a guest holds the further electrons. It would lie under the more positive charges for a Fermi level above 5.66 eV.", "Si_Hf(-3) has a state in which atoms of the host have left their sites, which isn't counted, whether the host or a guest holds the further electrons. It would lie under the more positive charges for a Fermi level above 5.55 eV.", "As the cell gives it, Ti_Hf would also take the charge -5 and -7 within 0.7 eV of the conduction band. That isn't counted, as those electrons may be the host's own, and so may those of any level as near to that band.", "Ti_Hf(+2) has a state in which atoms of the host have joined or left their sites to take the further holes, which isn't counted. It would lie under the less positive charges for a Fermi level below 0.74 eV. The state that is given lies 0.55 eV above it.", "Ti_Hf(+3) has a state in which atoms of the host have joined or left their sites to take the further holes, which isn't counted. It would lie under the less positive charges for a Fermi level below 0.68 eV.", "In HSE06 the host traps a hole by itself, 0.30 eV from the band's edge, so a further one that a defect holds no more than 0.05 eV deeper isn't counted."]}, "run_times": ["search of many r²SCAN relaxations, four at a time, in the small cell, 14 runs (96 atoms): 2,063 to 5,765 s each on 16 vCPUs (AMD EPYC).", "r²SCAN relaxation, in the main cell, 126 runs: 77 to 920 s each on 8 vCPUs (AMD EPYC, Intel Xeon).", "HSE06 band edges, in the primitive cell (12 atoms): 27 s on 32 vCPUs (AMD EPYC).", "r²SCAN band edges, in the primitive cell, 2 runs (12 atoms): 8 to 29 s each on 32 vCPUs (AMD EPYC).", "HSE06 relaxation, in the main cell, 66 runs: 7 to 46 s each on one H100.", "r²SCAN relaxation, in the large cell, 10 runs: 5 to 27 s each on one H100.", "PBE0 relaxation, in the main cell, 10 runs: 7 to 28 s each on one H100.", "PBE0 band edges, in the primitive cell (12 atoms): 25 s on 32 vCPUs (AMD EPYC)."]}